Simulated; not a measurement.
{"formula": "Ti2V2Ga3", "space_group": "Cmmm", "property": "orbital make-up of the electronic states", "method": {"name": "r²SCAN, with Löwdin's projections of the states", "program": "our DFT code", "known_error": "In our tests on 61 crystals, our DFT code and VASP agreed within 0.05 eV on a centre and 1 point on a share nine times in ten, but another choice of orbitals often changes a share by 10 to 60% of itself, and typically moves a centre by 0.1 eV, or by 0.3 for an early metal's d and 0.7 for a metal's p."}, "notes": ["Our DFT code projects the states on free atoms' orbitals, made orthogonal by Löwdin's method, and our own script averages over energy, so counts and shares are approximate.", "A shell's centre is the mean energy of the middle 80% of its filled states, over all its element's atoms, and its marks are the means around their 10% and 90% points. Its count includes its share of the bonds, so a formally empty shell has one too.", "Energies are from the Fermi level, and states are counted down to −17 eV. A shell may have gaps between its marks, so its centre is a mean and needn't be a level. Weight in a distant band can pull a mark far out, and the centre too.", "Densities of states are of both spins, and are converged to about 5%, except beside narrow peaks and in dips. Those at the Fermi level are averaged over about 0.1 eV, so beside a steep edge they take in its tail.", "The rest of the states lies in shells that aren't named, such as most elements' outer s, or in no orbital, as between the atoms. Most metals' empty p shells aren't projected on, so their neighbours' counts and shares take in part of that weight."], "caution": "The crystal's structure or ground state is in some doubt; see the notes after the results.", "values": {"filled_shells": {"Ti 3d": {"electrons_per_atom": 3.0, "centre_eV": -1.47, "lower_mark_eV": -4.3, "upper_mark_eV": -0.3}, "V 3d": {"electrons_per_atom": 4.0, "centre_eV": -1.49, "lower_mark_eV": -3.7, "upper_mark_eV": -0.4}, "Ga 4s": {"electrons_per_atom": 1.1, "centre_eV": -7.16, "lower_mark_eV": -9.7, "upper_mark_eV": -3.3}, "Ga 4p": {"electrons_per_atom": 2.4, "centre_eV": -3.41, "lower_mark_eV": -7.5, "upper_mark_eV": -1.3}}, "states_at_the_fermi_level_per_eV_per_atom": 0.69, "mean_states_per_eV_per_atom_in_ranges_from_the_fermi_level": {"−1.5 to 0 eV": 0.88, "−0.3 to 0 eV": 0.68, "0 to 0.3 eV": 0.6, "0 to 1.5 eV": 0.73}, "shares_at_the_fermi_level_percent": {"V 3d": 43, "Ti 3d": 41, "Ga 4p": 11, "Ga 4s": 1, "the rest": 4}, "states_at_the_fermi_level_per_eV_per_atom_of_its_element": {"Ti 3d": 1.01, "V 3d": 1.04, "Ga 4s": 0.009, "Ga 4p": 0.18}}, "structure": {"cell": {"a": 4.158, "b": 18.566, "c": 2.661}, "sites": [["Ti", "4i", 0, 0.0733, 0], ["V", "4i", 0, 0.2139, 0], ["Ga", "2c", 0.5, 0, 0.5], ["Ga", "4j", 0, 0.3457, 0.5]], "relaxed_in": "r²SCAN", "starting_structure": "a calculated one from the Alexandria database"}, "ground_state": {"method": "r²SCAN", "program": "our DFT code", "energy_above_hull_meV_per_atom": 96, "magnetic_order": "ferromagnetic", "kind_of_order_is_decided_in_this_method": false}, "notes_on_the_results": {"notes": ["Within 1.5 eV of the Fermi level the density of states, per eV and atom and averaged over about 0.1 eV, is highest (1.39) at +1.45 eV. Within 1.5 eV of the Fermi level it is lowest (0.34) at +0.60 eV.", "The remaining notes are on the crystal's structure and ground state.", "The magnetic order is undecided, since the lowest states are too close to rank with confidence. DFT often gives a metal weak moments that the real one lacks, so this one's may not be real."]}, "run_times": {"this_property": ["Our DFT code, r²SCAN single point with density of states, 3 runs (7 atoms, 6,400-point k-mesh for the density of states, spin-polarised): from 2.0 min (1,053 k-points) to 2.5 min (3,380 k-points) on 16 vCPUs (AMD EPYC), summing to 6.5 min."]}}